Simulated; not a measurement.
{"series": "Core levels after adsorption of the radicals CH3, NH2, OH and F on Si(100)-(2×1), with one H on each dimer atom", "what_changes": "the element", "about": "These values are gathered from the members' own records, and the series may have further members that aren't given here. A pair of members is compared in the methods that have both. The methods disagree on it if two put it in opposite orders, each by more than any stated margin, and it's otherwise too close to tell if one is within that margin. Signs are counted likewise. A percentage is null where the mean size is within the margin. Agreement between methods doesn't show that they're right.", "quantities": [{"quantity": "shift from the substrate's own line, of a surface atom that the species has changed, in eV", "methods_and_checks": ["Plane-wave PAW DFT in VASP 6.6.1, as the difference of total energies with and without a core hole, corrected on a surface for the hole's periodic images. Each functional takes the same structure, which r²SCAN+rVV10 in our DFT code relaxed, mostly from a learned potential's proposal. Each element's binding energies are tied to one measured line, so the functionals' agreement on their size shows little, and it's their changes between members that test them. The runs have a frozen core, and on our test molecules r²SCAN's 2p shifts of Al, Si, P and S were on average 6 to 7% larger than all-electron PySCF's, by up to 0.6 eV, and some metals' were off by as large a share or more. A small shift whose initial- and final-state parts nearly cancel can be off by a larger one. A member with unlike atoms of an element gives the sort that its note names. Unless the quantity names an element, that atom can be of another element from one member to the next, as the one that binds comes first. Outside metals each face has its own zero, its vacuum level, so a change of binding energy between faces includes that of their potentials, and spectra wouldn't show it as it stands. Members can differ in their site and coverage, and their own records have the known errors."], "members": [{"member": "NH2", "note": "2p3/2 of surface Si bonded to H and 2 Si, and to N of the species; its sort is unchecked against measurements", "r²SCAN": 0.73, "HSE06": 0.69, "PBEsol": 0.6}, {"member": "OH", "note": "2p3/2 of surface Si bonded to H and 2 Si, and to O of the species; its sort is unchecked against measurements", "r²SCAN": 1.1, "HSE06": 1.07, "PBEsol": 0.93}, {"member": "F", "note": "2p3/2 of surface Si bonded to H and 2 Si, and to F of the species; its sort is unchecked against measurements", "r²SCAN": 1.39, "HSE06": 1.37, "PBEsol": 1.18}], "agreement": {"margin": 0.1, "all methods": {"on_each_member's_sign": {"agree": 3, "disagree": 0}, "on_each_pair's_order": {"agree": 3, "disagree": 0}}, "HSE06 against r²SCAN": {"on_each_member's_sign": {"agree": 3, "disagree": 0}, "on_each_pair's_order": {"agree": 3, "disagree": 0}, "mean_difference": -0.03, "mean_absolute_difference_as_percent_of_the_mean_size": 2.8, "mean_absolute_difference_in_changes_between_members_as_percent_of_their_mean_size": 3.0}, "PBEsol against r²SCAN": {"on_each_member's_sign": {"agree": 3, "disagree": 0}, "on_each_pair's_order": {"agree": 3, "disagree": 0}, "mean_difference": -0.17, "mean_absolute_difference_as_percent_of_the_mean_size": 15.8, "mean_absolute_difference_in_changes_between_members_as_percent_of_their_mean_size": 12.1}}}]}